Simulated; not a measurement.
{"material": "amorphous Al₆₂B₃₂Mg₆ oxide", "nominal_atomic_percent": {"Al": 25.1, "B": 12.96, "Mg": 2.43, "O": 59.51}, "how_its_cells_were_made": "The learned potential PET-MAD-S 1.6 cooled 6 melts of about 100 atoms (starting temperature 3300 to 3600 K) at 90 to 99 K/ps, with its pressure corrected to DFT's, to 45% of their starting temperature, and then to 300 K in a few ps. VASP, in r²SCAN+rVV10 without spin, then relaxed each glass's atoms and volume at 0 K. Springs kept the hot anions from pairing. So fast a quench leaves more disorder than a real glass has, and the composition may really crystallise or unmix.", "cell": "Number 3 of 6. One cell's values scatter about the glass's.", "atoms_in_the_cell": {"Al": 25, "B": 13, "Mg": 2, "O": 59}, "structure": {"method": "A learned potential's quench, last relaxed in r²SCAN+rVV10 by our DFT code.", "cubic_cell_side_angstrom": 10.325, "positions_angstrom": {"Al": [[7.78, 10.13, 5.88], [2.93, 4.37, 6.44], [2.81, 5.77, 0.85], [9.95, 10.26, 9.75], [4.59, 2.15, 4.78], [6.24, 6.66, 4.07], [3.96, 1.74, 7.91], [2.6, 3.39, 3.3], [9.89, 7.53, 5.68], [0.6, 2.86, 0.72], [7.84, 7.21, 9.64], [0.41, 9.6, 7.2], [3.49, 1.92, 1.24], [10.3, 7.45, 0.49], [6.67, 8.74, 1.63], [1.2, 10.18, 1.86], [2.77, 9.84, 9.55], [8.07, 5.9, 2.21], [6.64, 2.77, 6.49], [8.23, 1.09, 1.05], [0.08, 3.34, 5.49], [7.39, 3.42, 3.56], [3.68, 8.55, 1.57], [0.36, 4.08, 8.15], [1.98, 8.64, 4.4]], "B": [[7.01, 5.01, 8.52], [10.23, 6.98, 8.23], [10.13, 0.84, 4.29], [2.62, 0.51, 5.94], [7.28, 3.78, 0.53], [9.1, 1.73, 7.38], [3.96, 5.89, 2.85], [3.8, 7.24, 6.15], [5.93, 8.31, 6.47], [8.67, 5.24, 4.67], [3.68, 3.77, 9.33], [7.67, 0.52, 3.46], [10.31, 4.46, 2.91]], "Mg": [[4.93, 9.52, 4.23], [5.28, 8.87, 8.9]], "O": [[7.9, 1.45, 6.71], [0.68, 0.58, 3.31], [6.99, 7.27, 2.6], [8.85, 0.25, 4.33], [6.19, 3.0, 4.75], [8.25, 10.26, 10.05], [6.59, 9.3, 7.08], [7.03, 4.77, 9.93], [4.14, 0.16, 8.67], [3.54, 8.05, 5.05], [7.54, 2.51, 0.26], [9.81, 0.72, 7.96], [4.11, 2.23, 2.9], [5.14, 1.91, 6.63], [1.69, 9.78, 5.85], [6.53, 8.18, 10.29], [4.78, 7.79, 7.06], [7.24, 6.33, 8.26], [2.03, 2.76, 1.71], [3.59, 8.43, 10.16], [9.48, 3.04, 7.36], [8.8, 3.78, 4.81], [4.75, 5.85, 3.9], [7.28, 4.29, 1.88], [0.57, 7.73, 4.34], [0.58, 7.62, 7.21], [1.19, 9.7, 8.84], [10.05, 4.01, 1.69], [9.53, 7.84, 9.12], [3.99, 2.54, 9.93], [2.51, 1.36, 6.96], [6.24, 7.98, 5.17], [3.3, 3.42, 4.98], [0.87, 3.91, 3.84], [9.49, 5.53, 3.31], [10.16, 1.26, 0.76], [1.31, 6.47, 0.69], [7.33, 5.32, 4.1], [3.98, 6.81, 1.81], [0.24, 9.12, 0.87], [6.75, 4.06, 7.61], [7.83, 1.85, 2.85], [3.62, 0.55, 4.96], [0.14, 1.63, 5.33], [8.74, 6.69, 0.81], [1.2, 4.18, 6.58], [7.69, 10.04, 2.23], [8.98, 6.08, 5.69], [3.02, 4.94, 2.51], [3.59, 3.6, 7.94], [3.3, 6.05, 6.39], [9.2, 9.08, 6.28], [5.11, 9.25, 2.28], [2.39, 9.02, 2.71], [10.17, 5.69, 8.49], [2.63, 0.4, 0.8], [6.62, 0.23, 4.45], [1.07, 3.32, 9.48], [3.62, 4.94, 9.94]]}}, "density": {"method": "The volume that VASP's r²SCAN+rVV10 gave after the learned potential's quench.", "known_error": "It was 4% from the measured density (root mean square) in 45 oxide glasses and dense films.", "g_per_cm3": 2.73}, "thermal_conductivity": {"method": "Calculated by the harmonic theory of Allen and Feldman, in r²SCAN+rVV10 without spin, by our plane-wave PAW DFT code. That relaxed the cell's atoms again at its volume, to 0.003 eV/Å, and found its force constants by perturbation theory, at 500 eV and Γ. They were interpolated to 4×4×4 wavevectors, with the long-ranged forces of the Born charges. A mode's diffusivity sums its couplings to the others by the heat flux, and we gave that sum's delta function a Gaussian's standard deviation of 1.6 meV, which is four spacings of the lower half of the modes. The modes have Bose–Einstein statistics, and the structure is frozen at every temperature. Anharmonicity, the long free paths of sound waves, any electrons' heat and a film's interfaces are left out.", "known_error": "It usually reads low, and it failed its check on films. For about 55 bulk oxide glasses at room temperature, it gave a median 0.8 of the measured value, and 0.65 to 1.1 for eight in ten. About a quarter of those were measured as diffusivities, which we multiplied by our own heat capacities. For 19 oxide and nitride films the median was 0.8 too, but that range was 0.5 to 1.6, and it predicted the changes between one laboratory's films no better than assuming none. In–Zn and In–Ga–Zn oxides read 0.45 to 0.75, and no oxide of Hf or Zr could be checked. Other temperatures are nearly unchecked, and the cold values can be much lower still, as Si₃N₄'s was at 100 K.", "at_300_k_w_per_m_k": 1.12, "along_x_y_and_z_at_300_k_w_per_m_k": [0.996, 1.15, 1.2], "by_temperature_w_per_m_k": {"100 K": 0.493, "150 K": 0.731, "200 K": 0.902, "250 K": 1.03, "300 K": 1.12, "400 K": 1.23, "500 K": 1.3, "600 K": 1.35}}, "dielectric_response": {"method": "Perturbation theory in r²SCAN+rVV10 by our DFT code, on a shifted 2×2×2 mesh, with the ions' part from the harmonic modes at Γ. One soft mode can dominate that part in a cell.", "known_error": "These weren't themselves checked against measurements. In 356 oxide cells both constants were a median 2% above those of a method in VASP, whose static constant erred by about 25% against measured oxides. That one was 1.6 to 1.8 times too high for five of nine films with much La or Zr, and only 0.4 to 0.6 of the four highest measured constants, those of Nb₂O₅, SrTa₂O₆, LaLuO₃ and a bismuth borate.", "electronic_dielectric_constant": 2.59, "static_dielectric_constant": 7.31, "mean_born_charges_e": {"Al": 2.74, "B": 2.19, "Mg": 2.1, "O": -1.71}}, "run_times": ["r²SCAN+rVV10 relaxation, perturbation theory with a field and Allen–Feldman sums in our DFT code (99 atoms): 344 s on 16 vCPUs (AMD EPYC)."]}